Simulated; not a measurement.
{"formula": "CsK2TiBr6", "space_group": "P1", "property": "effective masses", "method": {"name": "r²SCAN+U+rVV10 without spin–orbit coupling or phonons, as the bare bands' conductivity masses, averaged over each edge's carriers at 300 K", "program": "The DFT code and BoltzTraP2 26.3.1"}, "notes": ["A carrier's mass is the harmonic mean over directions.", "The distance to the next band is the least at one k-point, among the states within 0.1 eV of the edge.", "A density-of-states mass is that of one band with both spins which would hold as many carriers.", "The moments are held in their order, which a real crystal may have lost at 300 K. Another order, even of nearly the same energy, can halve or double a heavy mass.", "Values are capped at 50 mₑ. A heavier mass is only rough, and the interpolation's noise can make it far too light.", "These masses can depend strongly on the U, and with the same U two codes differed by a quarter in one of our tests. Real carriers in such a crystal may hop as small polarons, which are left out.", "Coordinates of k are in the reciprocal axes of the conventional cell.", "The remaining notes are on the crystal's structure and ground state.", "In our tests on five chlorides and bromides, the gap in r²SCAN with a U was up to 1.5 eV too narrow.", "r²SCAN+U+rVV10 can choose the wrong magnetic order, or give one to a crystal that really has none.", "A U can give moments to a compound with one d electron that really has none, as it does the metal SrVO₃, and VO₂, whose ions really pair.", "With a U, an order of the d orbitals can distort a crystal far more than it really does."], "caution": "Some of these results are doubtful; see the notes after them.", "structure": {"cell": {"a": 7.937, "b": 7.984, "c": 8.222, "alpha": 90.33, "beta": 118.71, "gamma": 119.48}, "sites": [["Cs", "1a", 0, 0, 0], ["K", "1a", 0.5638, 0.2825, 0.8435], ["K", "1a", 0.6051, 0.8063, 0.405], ["Ti", "1a", 0.9738, 0.487, 0.4565], ["Br", "1a", 0.0871, 0.4243, 0.2252], ["Br", "1a", 0.0981, 0.2819, 0.6732], ["Br", "1a", 0.3954, 0.8231, 0.6703], ["Br", "1a", 0.5642, 0.145, 0.2237], ["Br", "1a", 0.8067, 0.6638, 0.2247], ["Br", "1a", 0.8513, 0.5753, 0.6702]], "relaxed_in": "r²SCAN+U+rVV10 (U = 1.4 eV on Ti)", "starting_structure": "a calculated one from the Alexandria database"}, "values": {"electron_mass_mₑ": 31, "electron_masses_by_direction_mₑ": {"along c": 19, "at 19° from the normal to the ac plane": 34, "at 20° from [1−10]": "over 50"}, "electron_density_of_states_mass_mₑ": 8.9, "effective_density_of_conduction_states_at_300_K_per_cm3": 6.7e+20, "conduction_bottom_at": "Γ", "distance_to_the_next_conduction_band_of_its_spin_eV": 0.03, "distance_to_the_conduction_bottom_of_the_other_spin_eV": 0.67, "hole_mass_mₑ": 19, "hole_masses_by_direction_mₑ": {"at 2° from the normal to the bc plane": 10, "at 5° from [01−1]": 21, "at 3° from [011]": "over 50"}, "hole_density_of_states_mass_mₑ": 7.5, "effective_density_of_valence_states_at_300_K_per_cm3": 5.2e+20, "valence_top_at": "zone-boundary point k = (0.5, −0.5, 0)", "distance_to_the_next_valence_band_of_its_spin_eV": 1.01, "distance_to_the_valence_top_of_the_other_spin_eV": 1.07}, "ground_state": {"method": "r²SCAN+U+rVV10", "program": "dft", "energy_above_hull_meV_per_atom": 77, "magnetic_order": "ferromagnetic", "kind_of_order_is_decided_in_this_method": false}, "notes_on_the_results": {"notes": ["Electrons, whose edge lies at Γ: 19.0 mₑ along c, 34.5 at 19° from the normal to the ac plane and 71 at 20° from [1−10], with a harmonic mean of 31.4. Their density-of-states mass, that of one band with both spins which would hold as many carriers as all their valleys do, is 8.89 mₑ. At the edge's own wavevector, the next band of its spin lies 0.09 eV higher. Among the states within 0.1 eV of the edge, that vertical distance falls to about 0.03 eV. The other spin's edge lies about 0.67 eV higher.", "Holes, whose edge lies at the zone-boundary point k = (0.5, −0.5, 0): 10.4 mₑ at 2° from the normal to the bc plane, 20.9 at 5° from [01−1] and 69 at 3° from [011], with a harmonic mean of 19.0. Their density-of-states mass, that of one band with both spins which would hold as many carriers as all their valleys do, is 7.51 mₑ. At the edge's own wavevector, the next band of its spin lies 1.08 eV lower. Among the states within 0.1 eV of the edge, that vertical distance falls to about 1.01 eV. The other spin's edge lies about 1.07 eV lower.", "HSE06 puts the conduction bottom at zone-boundary point k = (0.5, 0, 0), so the electrons' masses may differ from these.", "HSE06 puts the valence top at zone-boundary point k = (0.5, 0, 0), so the holes' masses may differ from these.", "The remaining notes are on the crystal's structure and ground state.", "The crystal's relaxation began in space group R3 with 10 atoms in the primitive cell, and didn't keep that symmetry.", "The magnetic order is undecided, since the lowest states are too close to rank with confidence. The spins lie 7.9 Å or more apart and hardly couple, so they would be paramagnetic at all but the lowest temperatures.", "The gap depends on the order: in r²SCAN+U+rVV10 and on the same k-points, another state, with opposed spins and no net moment, has a gap that is 0.06 eV wider."], "on_the_method": {"known_error": "We have no test on magnets or on bands as narrow as its electrons' and holes', whose masses depend strongly on the functional and the U, and whose real carriers often hop as small polarons."}}, "run_times": {"this_property": ["r²SCAN+U+rVV10 single point with band energies, 4 runs (10 atoms, 144 k-points, spin-polarised): from 53 s (bands at 76 k-points) to 2.5 min (bands at 320 k-points) on 16 vCPUs (Intel Xeon), summing to 7.3 min.", "BoltzTraP2, band interpolation and Boltzmann transport (10 atoms, 3 bands, 128 irreducible k-points): 4 s on 4 vCPUs (Intel Xeon).", "Together these used 2.0 vCPU-hours."]}}